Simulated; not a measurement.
{"formula": "La3Mg2TaO9", "space_group": "P2_1/c", "property": "spin–orbit splittings at the band edges", "method": {"name": "r²SCAN with spin–orbit coupling", "program": "dft", "known_error": "In our tests on 11 semiconductors with no atom heavier than tellurium, r²SCAN's split-off energies were typically 5% under the measured ones (in Carrier and Wei, arXiv:cond-mat/0403409), while its gaps are usually too narrow, and its spin splittings have had only one test against measurement (Sakano et al., arXiv:1205.3005)."}, "notes": ["The bands, and so the gap, were made self-consistent with spin–orbit coupling, with no atom moved.", "The crystal has an inversion, which with time reversal keeps every level twofold, so no band's spins are split.", "Coordinates of k are in the reciprocal axes of the conventional cell.", "The remaining notes are on the crystal's structure and ground state.", "In a wide-gap oxide of Ti, V, Nb, Ta, Mo or W, the gap in r²SCAN is typically 0 to 15% below the measured edge of absorption, by our tests."], "structure": {"cell": {"a": 7.974, "b": 5.685, "c": 18.591, "beta": 115.35}, "sites": [["La", "4e", 0.0808, 0.0324, 0.8404], ["La", "4e", 0.2338, 0.5467, 0.0034], ["La", "4e", 0.3909, 0.0415, 0.1551], ["Mg", "2a", 0, 0, 0], ["Mg", "2b", 0.5, 0, 0], ["Mg", "4e", 0.1692, 0.5048, 0.1698], ["Ta", "4e", 0.334, 0.5, 0.8325], ["O", "4e", 0.1139, 0.2031, 0.5717], ["O", "4e", 0.1194, 0.0216, 0.3606], ["O", "4e", 0.1359, 0.7048, 0.6002], ["O", "4e", 0.1957, 0.2034, 0.2384], ["O", "4e", 0.2178, 0.7175, 0.2677], ["O", "4e", 0.2288, 0.5309, 0.4757], ["O", "4e", 0.4416, 0.2155, 0.8993], ["O", "4e", 0.4567, 0.0177, 0.6982], ["O", "4e", 0.4763, 0.7008, 0.9261]], "relaxed_in": "r²SCAN", "starting_structure": "a calculated one from the Materials Project"}, "values": {"r²SCAN_gap_without_the_coupling_eV": 4.19, "r²SCAN_gap_with_the_coupling_eV": 4.16, "valence_top_at": "Γ", "conduction_bottom_at": "near k = (0.25, 0, −0.08)", "valence_spin_splitting_meV": 0, "valence_spin_splitting_coefficient_α_eV_Å": 0, "conduction_spin_splitting_meV": 0, "conduction_spin_splitting_coefficient_α_eV_Å": 0}, "measured": ["Measured on LaMg0.6667Ta0.3333O3 (alloy, perovskite): optical gap 4.6 eV (powder, diffuse reflectance)."], "ground_state": {"method": "r²SCAN", "program": "dft", "energy_above_hull_meV_per_atom": 0, "magnetic_order": "none"}, "notes_on_the_results": {"notes": ["Without the coupling, neither edge is a threefold level that lies clear of the other bands, so no split-off energy is given."]}, "run_times": {"this_property": ["r²SCAN+SOC single point with band energies (60 atoms, 12 k-points, with a search for the band edges over many further k-points): 49 s on 16 vCPUs (AMD EPYC)."]}}